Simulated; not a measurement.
{"series": "Loss of Cl from HfClₙCp₄₋ₙ as a radical, in the gas", "what_changes": "the number of Cl ligands, n", "about": "These values are gathered from the members' own records, and the series may have further members that aren't given here. A pair of members is compared in the methods that have both. The methods disagree on it if two put it in opposite orders, each by more than any stated margin, and it's otherwise too close to tell if one is within that margin. Signs are counted likewise. A percentage is null where the mean size is within the margin. Agreement between methods doesn't show that they're right.", "quantities": [{"quantity": "the reaction's enthalpy at 298 K, in kJ/mol", "methods_and_checks": ["Single points, in Gaussian bases, on PBE0-D3(BJ) structures, with shared vibrational and spin–orbit terms. CCSD(T) is in a triple-zeta basis, with MP2's correction to quadruple zeta. A member may never have been made. The check that follows covers only the members that are marked as within it. On 30 measured transition metals' bond enthalpies (nearly all to F, Cl or methyl, and none of them to Zr or Hf), ωB97M-V is off by a mean of 18 kJ/mol (4.8%), and passes the marks that were set beforehand."], "members": [{"member": "HfCp2Cl2", "ωB97M-V": 452.6, "PBE0-D3(BJ)": 444.1, "r²SCAN-D4": 446.5, "ωB97M(2)": 452.1, "CCSD(T)": 448.6}, {"member": "HfCpCl3", "ωB97M-V": 489.5, "PBE0-D3(BJ)": 483.6, "r²SCAN-D4": 487.5, "ωB97M(2)": 489.0, "CCSD(T)": 485.9}, {"member": "HfCl4", "ωB97M-V": 503.4, "PBE0-D3(BJ)": 499.5, "r²SCAN-D4": 505.4, "ωB97M(2)": 502.4, "CCSD(T)": 501.2}], "agreement": {"margin": 4.0, "all methods": {"on_each_member's_sign": {"agree": 3, "disagree": 0}, "on_each_pair's_order": {"agree": 3, "disagree": 0}}, "PBE0-D3(BJ) against ωB97M-V": {"on_each_member's_sign": {"agree": 3, "disagree": 0}, "on_each_pair's_order": {"agree": 3, "disagree": 0}, "mean_difference": -6.1, "mean_absolute_difference_as_percent_of_the_mean_size": 1.3, "mean_absolute_difference_in_changes_between_members_as_percent_of_their_mean_size": 9.1}, "r²SCAN-D4 against ωB97M-V": {"on_each_member's_sign": {"agree": 3, "disagree": 0}, "on_each_pair's_order": {"agree": 3, "disagree": 0}, "mean_difference": -2.03, "mean_absolute_difference_as_percent_of_the_mean_size": 0.7, "mean_absolute_difference_in_changes_between_members_as_percent_of_their_mean_size": 15.9}, "ωB97M(2) against ωB97M-V": {"on_each_member's_sign": {"agree": 3, "disagree": 0}, "on_each_pair's_order": {"agree": 3, "disagree": 0}, "mean_difference": -0.667, "mean_absolute_difference_as_percent_of_the_mean_size": 0.1, "mean_absolute_difference_in_changes_between_members_as_percent_of_their_mean_size": 1.0}, "CCSD(T) against ωB97M-V": {"on_each_member's_sign": {"agree": 3, "disagree": 0}, "on_each_pair's_order": {"agree": 3, "disagree": 0}, "mean_difference": -3.27, "mean_absolute_difference_as_percent_of_the_mean_size": 0.7, "mean_absolute_difference_in_changes_between_members_as_percent_of_their_mean_size": 3.5}}}, {"quantity": "the length of the bond that breaks, in Å", "methods_and_checks": ["Relaxed in PBE0-D3(BJ), in the DFT code. On 33 measured gas-phase bond lengths, PBE0-D3(BJ) is off by a mean of 0.009 Å (0.5%), and passes the marks that were set beforehand."], "members": [{"member": "HfCp2Cl2", "PBE0-D3(BJ)": 2.399}, {"member": "HfCpCl3", "PBE0-D3(BJ)": 2.337}, {"member": "HfCl4", "PBE0-D3(BJ)": 2.302}]}]}